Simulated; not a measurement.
{"formula": "EuSn", "space_group": "Cmcm", "property": "surface energy and work function", "of": {"face": "(0 0 1)", "termination": "half a plane of EuSn, with EuSn at 2.22 Å beneath it as cut"}, "method": {"name": "r²SCAN on a slab", "program": "dft", "known_error": "In our r²SCAN tests on four faces of Fe and Ni, work functions were 0.25 to 1.0 eV too low, and Fe's mean surface energy matched measurement; other magnets' are untested."}, "notes": ["The slab was started in the crystal's magnetic order, and no other was tried at the face.", "The surface stress is rough: in our test on one face of a metal, it went from 0.8 to 1.9 N/m with the mesh and the thickness.", "The moments are sizes, for each element's outermost atoms, however deep those lie. Each is within a sphere whose radius is about 0.4 of its atom's shortest bond, so a change in that bond at the face changes the value by that alone.", "The cut leaves half of one plane on each side, and a face that ends in a whole plane can have very different values.", "The cut breaks 17.2 Eu–Sn (3.37 to 3.55 Å), 3.4 Eu–Eu (3.89 Å) and 3.4 Sn–Sn (2.94 Å) bonds per nm², for the two new faces together.", "The slab is bare and stoichiometric. A learned potential (PET-OMat) chose its cut and starting positions, from which r²SCAN relaxed it. A reconstruction may have been missed, and no other thickness was tried.", "The values leave out spin–orbit coupling.", "The remaining notes are on the crystal's structure and ground state.", "r²SCAN puts Eu's filled 4f levels too high, which narrows the gap of a compound of divalent Eu or closes it, and its volume can be 5% too small.", "r²SCAN can choose the wrong magnetic order in a metal."], "caution": "The crystal's structure or ground state is in some doubt; see the notes after the results.", "structure": {"cell": {"a": 4.908, "b": 11.827, "c": 4.443}, "sites": [["Eu", "4c", 0, 0.1352, 0.25], ["Sn", "4c", 0, 0.4185, 0.25]], "relaxed_in": "r²SCAN", "starting_structure": "a calculated one from the Materials Project", "slab": {"atoms": 24, "thickness_A": 13.3, "surface_cell": {"a": 6.4, "b": 9.44, "gamma": 73.8}}}, "values": {"surface_energy_J_per_m2": 0.82, "work_function_eV": 3.27, "tensile_surface_stress_averaged_over_directions_N_per_m": 0.7, "outer_atoms_move_out_from_slab_middle_A": {"Eu": -0.06, "Sn": 0.02}, "moment_within_spheres_of_topmost_atoms_μB": {"Eu": 6.92}, "their_moment_within_spheres_in_the_crystal_μB": {"Eu": 6.9}}, "ground_state": {"method": "r²SCAN", "program": "dft", "energy_above_hull_meV_per_atom": 0, "magnetic_order": "ferromagnetic"}, "notes_on_the_results": {"notes": ["Another cut of this face gives 0.73 J/m².", "The remaining notes are on the crystal's structure and ground state.", "Spin–orbit coupling takes the ground state's density of states at the Fermi level from 0.68 to 1.29 per eV per atom. So large a change may come from a sharp peak, and is then unreliable."]}, "run_times": {"this_property": ["The learned potential PET-OMat, first guess at the structure, which DFT may not use (4 atoms): 8 s on 4 vCPUs (AMD EPYC).", "The learned potential PET-OMat, screening and relaxations of candidate slabs, 3 runs (at most 96 atoms): from 23 s (1 face) to 73 s (13 faces) on 16 vCPUs, summing to 2.0 min.", "r²SCAN relaxation in a fixed cell, 4 runs (spin-polarised, cell with vacuum): from 62 s (12 atoms, 72 k-points, 4 steps) to 3.8 min (24 atoms, 24 k-points, 5 steps) on 16 vCPUs, summing to 7.2 min.", "r²SCAN single point, 8 runs (spin-polarised): from 21 s (4 atoms, 1,716 k-points) to 4.9 min (24 atoms, 54 k-points, cell with vacuum) on 16 vCPUs, summing to 11 min.", "Together these used 5.3 vCPU-hours.", "These runs were for 4 cuts of its faces together."]}}